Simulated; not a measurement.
{"reaction": "[RuF₃(OH)(H₂O)₂] + e⁻ ⇌ [RuF₃(OH)(H₂O)₂]⁻", "what": "Reduction of Ru(IV) with 3 × fluoride, at a net charge of 0, to Ru(III), with no proton", "ligand": {"name": "fluoride", "as_a_neutral_molecule": "HF", "SMILES_without_its_movable_protons,_and_with_its_donors_numbered": "[F-:1]"}, "about": "An equilibrium in water at 25 °C and infinite dilution, of the sort that decides what wet etches, cleans and polishes dissolve and keep in solution. A complex here has one central atom, and is given in its lowest form found, with whatever number of bound waters that has. Ions and ligands are crossed to fill series, so many of these species would really precipitate, polymerise or react further, or form too slowly to be seen, and none of that is considered.", "series": ["Reduction of M(IV) with 3 × fluoride, at a net charge of 0, to M(III), with no proton", "Reduction of Ru(IV) with 3 × L, at a net charge of 0, to Ru(III), with no proton", "Reduction of Ru(IV) with n × fluoride, at a net charge of 0, to Ru(III), with no proton", "Reduction of Ru(IV) with 3 × fluoride, at a net charge of q, to Ru(III), with no proton"], "method": {"solvent": "There are two models of the water, both inside a continuum. The fuller one gives each solute 12 explicit outer waters, beyond any that are bound to its centre. The other has no outer waters. The continuum has no hydrogen bonds, and hydrates small or highly charged ions too weakly, so without outer waters a reaction that neutralises charge is often too favourable by many powers of ten.", "structures": "The learned potential OrbMol-v2, with a cheap continuum and corrections from DFT, searched the number of bound waters, the donors, the protons' places, the shape and the conformation. The lowest forms were then relaxed in B3LYP-D4 by PySCF, in C-PCM water with SMD's radii, with def2-SVP on H to F, def2-TZVP on heavier atoms (less the main groups' f functions), and diffuse functions on N, chalcogens and halogens. They were ranked by their free energy in ωB97M-V, the main method, less 8 kJ/mol for each bound water, which is our estimate of its gain from outer waters. The lowest was given outer waters, as were any close second and any likely form with one or two more bound waters, which may last only among outer ones. The lowest of those was then taken, by that method and the potential's vibrations, or by DFT's own where those were in doubt. It's used in every method. The model with no outer waters uses the form from which that cluster was begun, which needn't be its own lowest. Except under its clusters, a species is described below as it is with no outer waters.", "outer_waters": "The learned potential searched about 250 arrangements of the outer waters on that form, and B3LYP-D4 relaxed the whole of the likeliest cluster in which the solute keeps its protons and ligands. Its vibrations are from one-sided differences of DFT's forces, less the potential's estimate of their anharmonic error. A solute X has the chemical potential of X(H₂O)₁₂, less that of (H₂O)₁₂ at a twelfth of the liquid's concentration. One minimum so stands for the liquid's many arrangements. Bound waters may come off as it relaxes, which leaves more than 12 outer ones, and those further ones are subtracted at water's own chemical potential. The solute's conformation isn't searched again among the waters, so it may keep an inner hydrogen bond that they would really open. A free ligand, or an ion with only water's ligands, usually has the mean of two or three independent searches. Any CCSD(T) value with outer waters is ωB97M-V's, plus what CCSD(T) changes in the reaction without them, in which each proton is for this counted as H₃O⁺ less H₂O. There is none if a species has another form among the waters.", "free_energies": "All methods share the terms for nuclear motion: a rigid rotor with B3LYP-D4's unscaled harmonic vibrations, from differences of its forces, with Grimme's free-rotor entropy for modes under about 100 cm⁻¹. Small imaginary wavenumbers, which waters' nearly free turns often give, count as real. The terms include the spin's multiplicity and the symmetry number, which for a complex and its clusters is that of its donors on the nearest ideal polyhedron, halved if it's chiral and its ligand isn't. A linear complex has the whole molecule's, if that is larger. Other forms, conformers and orbital degeneracy aren't counted. Solutes are at 1 mol/L, and water is the pure liquid.", "stand_ins": "So it searched again, with a closed-shell element standing in for the centre, for the forms and outer waters of [RuF₃(OH)(H₂O)₂]⁻. DFT relaxed both results with the real element, and the second was taken if it was clearly lower or a new form.", "energies": "Final energies are single points by PySCF, in the def2-TZVPD basis with density fitting, in SMD's continuum of water at 25 °C, with SMD18's radii for Br and I and at least 2 Å for each metal. Elements past Kr have def2's scalar-relativistic core potentials, and there is no other relativity, no spin–orbit coupling and no counterpoise correction. The second continuum is C-PCM, with 1.2 times the van der Waals radii (1.32 Å for H, and at least 2.4 Å for metals) and no surface tensions. The values in a vacuum are on the same structures. There most ions with two or more negative charges don't bind their last electrons, which only the basis holds in. Open shells are unrestricted. Several fillings of the centre's open shell were tried where its levels lie close.", "water": "With outer waters, a water molecule's chemical potential is the step from (H₂O)₁₂ to (H₂O)₁₃, by the means of about 16 searches of each. Without them, it's that of one molecule in the continuum, at 55.34 mol/L.", "protons": "With outer waters, the proton's chemical potential is calculated, as the step from (H₂O)₁₂ to H⁺(H₂O)₁₂. Without them it isn't calculated: its hydration free energy is −1112.5 kJ/mol, which Tissandier and colleagues derived from measurements (as given by Kelly, Cramer and Truhlar, J. Phys. Chem. B 111, 408).", "electrons": "The electron is at the standard hydrogen electrode, with H₂ gas at 1 bar calculated in the same method.", "properties": "Charges, spins and Wiberg's bond orders are of ωB97M-V's orbitals in SMD, in intrinsic atomic orbitals that are built on the free atoms' Hartree–Fock orbitals. The frontier levels are that calculation's too, where the lowest empty one is often a diffuse state, and the dipole is about the centre of mass.", "tests": "Of 464 species that were searched again with twice the starts, 13 came out over 14 kJ/mol lower with outer waters, which is 2.5 powers of ten in a constant, and 13 as much higher. The largest fall was 25 kJ/mol. Of 925 searches of outer waters on ions that had several, 1 ended over 25 kJ/mol above their middle one, or the lower of two. Such a stray is left out, but wouldn't be noticed in a complex with a ligand, which nearly always has only one. In 189 reactions with no outer waters, ωB97M-V/def2-QZVPPD was 2.9 kJ/mol from the main method on average (4.2% of their free energies' mean size). In 189 reactions with no outer waters, ωB97M-V by Psi4 was 0.9 kJ/mol from the main method on average (1.3% of their free energies' mean size).", "runs": "The runs below include those on rival forms, whose warnings needn't apply to the forms that are used."}, "results": [{"model": "with 12 outer waters", "equation": "[RuF₃(OH)(H₂O)₂] + e⁻ ⇌ [RuF₃(OH)(H₂O)₂]⁻", "known_error": "Against 76 potentials that were measured, or follow from measured constants, ωB97M-V's values with 12 outer waters were 0.20 V off on average (34% of their mean size), with a mean error of +0.12. The other methods' average misses were: PBE0-D3(BJ) 0.19, r²SCAN-D4 0.31, CCSD(T) 0.08 (on 12). Between like-charged cases that differ only in the ion or the ligand, the 104 changes were off by 35% of their measured mean size, and 96% of the 83 of 0.2 V or more had the right sign. Within one oxidation state, the 46 changes were off by 14% of their measured mean size, and 100% of the 35 of 0.2 V or more had the right sign. The check of ωB97M-V, whose marks were 0.3 V, 50% and 85%, was passed. For the 5 with this case's charges, the mean error was +0.05, with a standard deviation of 0.33. Too few have this ion or this ligand to give an error for those.", "scatter": "Independent searches of one solute's outer waters scatter by about 6 kJ/mol, which here is a standard deviation of about 0.08 in the value.", "standard potential against the hydrogen electrode, in V": {"ωB97M-V": 0.88, "PBE0-D3(BJ)": 0.56, "r²SCAN-D4": 0.16}, "agreement": "The 3 methods agree in sign, and span 0.72, or 82% of ωB97M-V's value. They share the structures and the model of the water, whose errors aren't in that spread."}, {"model": "with no outer waters", "equation": "[RuF₃(OH)(H₂O)₂] + e⁻ ⇌ [RuF₃(OH)(H₂O)₂]⁻", "known_error": "Against 76 potentials that were measured, or follow from measured constants, ωB97M-V's values with no outer waters were 0.47 V off on average (83% of their mean size), with a mean error of +0.43. The other methods' average misses were: PBE0-D3(BJ) 0.36, r²SCAN-D4 0.27, LC-ωPBE-D3(BJ) 0.44, CCSD(T) 0.29 (on 12). Between like-charged cases that differ only in the ion or the ligand, the 104 changes were off by 29% of their measured mean size, and 99% of the 83 of 0.2 V or more had the right sign. Within one oxidation state, the 46 changes were off by 18% of their measured mean size, and 100% of the 35 of 0.2 V or more had the right sign. The check of ωB97M-V, whose marks were 0.3 V, 50% and 85%, was missed. For the 5 with this case's charges, the mean error was +0.32, with a standard deviation of 0.23. Too few have this ion or this ligand to give an error for those.", "standard potential against the hydrogen electrode, in V": {"ωB97M-V": 0.65, "PBE0-D3(BJ)": 0.16, "r²SCAN-D4": -0.23, "LC-ωPBE-D3(BJ)": 0.36}, "agreement": "The 4 methods differ in sign, and span 0.88, or 135% of ωB97M-V's value. They share the structures and the model of the water, whose errors aren't in that spread.", "in_another_continuum": {"ωB97M-V in C-PCM": 0.67}}], "free_energy's_parts_kJ_per_mol, with H₂ as the reductant": {"ωB97M-V energy in a vacuum": 1290.6, "ωB97M-V SMD solvation": -216.7, "the protons' cited hydration": -1112.5, "B3LYP-D4 nuclear motion, with spin and symmetry": -24.3, "total with no outer waters": -62.9, "ωB97M-V change to the model with outer waters": -21.8, "total with 12 outer waters": -84.7}, "species": [{"species": "[RuF₃(OH)(H₂O)₂]", "spin": "triplet", "spins_tried": ["triplet", "singlet"], "ωB97M-V_⟨S²⟩": 2.008, "coordination_number": 6, "shape": "octahedral", "opposite_each_other": ["F and F", "F and H₂O", "H₂O and OH"], "bonds_to_the_centre": [{"donor": "F", "B3LYP-D4_lengths_Å": [1.898, 1.899, 1.927], "ωB97M-V_bond_orders": [0.57, 0.57, 0.52]}, {"donor": "OH", "B3LYP-D4_lengths_Å": [1.903], "ωB97M-V_bond_orders": [0.8]}, {"donor": "H₂O", "B3LYP-D4_lengths_Å": [2.074, 2.138], "ωB97M-V_bond_orders": [0.33, 0.26]}], "ωB97M-V_charges_e": {"Ru": 1.81, "F, on average": -0.6, "H₂O, on average": 0.2, "OH": -0.41}, "ωB97M-V_spin_on_the_centre": 1.64, "most_positive_proton": {"on": "O", "ωB97M-V_charge_e": 0.454, "B3LYP-D4_bond_length_Å": 0.974}, "ωB97M-V_levels_eV": {"highest filled": -10.278, "lowest empty": -1.408}, "ωB97M-V_dipole_D": 9.96, "ωB97M-V_SMD_solvation_energy_kJ_per_mol": -162.2, "B3LYP-D4_zero_point_energy_kJ_per_mol": 186.6, "symmetry_number": 1, "searched": {"relaxations by the learned potential": 352, "constitutions ranked by DFT": 18, "forms that DFT began to relax": 20}, "other_forms": [{"form": "[RuF₃(OH)(H₂O)₂]", "spin": "singlet", "shape": "octahedral", "donors": {"F": 3, "H₂O": 2, "OH": 1}, "free_energy_above_it_with_no_outer_waters_kJ_per_mol": {"ωB97M-V": 68.2, "PBE0-D3(BJ)": 84.4, "r²SCAN-D4": 88.6, "LC-ωPBE-D3(BJ)": 85.8}}], "B3LYP-D4_harmonic_wavenumbers_cm⁻¹": "141 171 185 191 196 197 204 222 240 245 254 365 401 411 526 529 536 562 564 642 743 795 989 1590 1592 3703 3712 3719 3779 3791", "B3LYP-D4_atoms_Å": "Ru 0.000 0.000 0.000; F 0.400 -1.836 0.267; F -1.617 -0.459 -0.942; F -0.260 1.839 -0.395; O 1.720 0.520 1.036; O 1.106 -0.157 -1.823; O -0.951 0.125 1.644; H 1.697 0.352 1.995; H 2.561 0.158 0.702; H 0.579 -0.032 -2.632; H 1.879 0.428 -1.908; H -1.889 -0.087 1.484", "its_clusters_with_outer_waters": [{"hydrogen_bonds_given_to_the_outer_waters": 4, "hydrogen_bonds_taken_from_them": 5, "ωB97M-V_charge_on_them_e": 0.23, "B3LYP-D4_bonds_to_the_centre_Å": {"F": [1.892, 1.941, 1.958], "OH": [1.925], "H₂O": [2.027, 2.064]}, "ωB97M-V_chemical_potential_less_that_with_no_outer_waters_kJ_per_mol": -26.3}], "the_first_cluster's_B3LYP-D4_atoms_Å": "Ru 0.000 0.000 0.000; F 0.709 -1.800 -0.153; F -1.561 -0.540 -1.052; F -0.625 1.784 0.087; O 1.625 0.494 1.106; O 0.967 0.567 -1.733; O -0.944 -0.468 1.611; H 1.506 0.242 2.082; H 2.522 0.122 0.776; H 1.083 -0.083 -2.498; H 1.753 1.187 -1.691; H -1.758 -0.954 1.392; O 2.747 3.083 1.050; H 3.679 2.762 1.129; H 2.217 2.262 1.128; O 0.973 -0.209 3.513; H 0.993 0.581 4.116; H 0.059 -0.283 3.163; O 1.067 2.019 5.044; H 1.451 2.764 4.514; H 1.645 1.934 5.818; O 2.024 4.088 3.519; H 2.799 4.518 3.912; H 2.327 3.776 2.630; O 4.410 -2.367 2.116; H 3.449 -2.562 2.264; H 4.744 -2.067 2.974; O 3.906 -0.418 0.314; H 4.168 -1.094 0.995; H 3.730 -0.949 -0.496; O 2.897 2.369 -1.680; H 2.857 2.755 -0.775; H 3.792 2.003 -1.751; O 1.299 -1.181 -3.650; H 0.445 -1.668 -3.548; H 1.960 -1.704 -3.148; O 2.974 -2.174 -1.650; H 2.170 -2.212 -1.091; H 3.376 -3.054 -1.591; O 1.712 -2.725 2.360; H 1.493 -1.955 2.921; H 1.365 -2.477 1.482; O -1.200 -2.208 -3.159; H -1.376 -1.645 -2.373; H -1.234 -3.118 -2.829; O 5.241 1.940 0.905; H 5.748 1.771 1.714; H 4.877 1.064 0.642"}, {"species": "[RuF₃(OH)(H₂O)₂]⁻", "spin": "doublet", "spins_tried": ["doublet", "quartet"], "ωB97M-V_⟨S²⟩": 0.752, "coordination_number": 6, "shape": "octahedral", "opposite_each_other": ["F and F", "F and OH", "H₂O and H₂O"], "bonds_to_the_centre": [{"donor": "F", "B3LYP-D4_lengths_Å": [2.002, 2.002, 2.031], "ωB97M-V_bond_orders": [0.41, 0.41, 0.36]}, {"donor": "OH", "B3LYP-D4_lengths_Å": [1.977], "ωB97M-V_bond_orders": [0.6]}, {"donor": "H₂O", "B3LYP-D4_lengths_Å": [2.119, 2.122], "ωB97M-V_bond_orders": [0.3, 0.3]}], "ωB97M-V_charges_e": {"Ru": 1.44, "F, on average": -0.73, "OH": -0.59, "H₂O, on average": 0.18}, "ωB97M-V_spin_on_the_centre": 0.88, "most_positive_proton": {"on": "O", "ωB97M-V_charge_e": 0.435, "B3LYP-D4_bond_length_Å": 0.973}, "ωB97M-V_levels_eV": {"highest filled": -8.248, "lowest empty": 0.661}, "ωB97M-V_dipole_D": 2.72, "ωB97M-V_SMD_solvation_energy_kJ_per_mol": -378.9, "B3LYP-D4_zero_point_energy_kJ_per_mol": 180.5, "symmetry_number": 2, "searched": {"relaxations by the learned potential": 1408, "constitutions ranked by DFT": 45, "forms that DFT began to relax": 53}, "other_forms": [{"form": "[RuF₃(OH)]⁻", "spin": "quartet", "shape": "square planar", "donors": {"F": 3, "OH": 1}, "free_energy_above_it_with_no_outer_waters_kJ_per_mol": {"ωB97M-V": 22.2, "PBE0-D3(BJ)": -11.4, "r²SCAN-D4": -24.1, "LC-ωPBE-D3(BJ)": 1.5}}], "B3LYP-D4_harmonic_wavenumbers_cm⁻¹": "32 97 126 128 159 168 189 207 217 224 231 307 389 403 420 450 459 540 584 607 668 728 891 1594 1597 3712 3716 3766 3782 3784", "B3LYP-D4_atoms_Å": "Ru 0.000 0.000 0.000; F 1.305 -0.752 -1.320; F -1.334 0.807 1.257; F -0.472 1.446 -1.346; O 0.496 -1.371 1.335; O -1.484 -1.261 -0.835; O 1.495 1.255 0.833; H 1.099 1.957 1.379; H -0.021 -2.181 1.201; H -1.088 -1.882 -1.472; H 2.078 0.766 1.440; H -2.142 -0.760 -1.348", "its_clusters_with_outer_waters": [{"hydrogen_bonds_given_to_the_outer_waters": 5, "hydrogen_bonds_taken_from_them": 8, "ωB97M-V_charge_on_them_e": -0.19, "B3LYP-D4_bonds_to_the_centre_Å": {"F": [1.991, 2.027, 2.053], "OH": [1.975], "H₂O": [2.112, 2.118]}, "ωB97M-V_chemical_potential_less_that_with_no_outer_waters_kJ_per_mol": -55.2}], "the_first_cluster's_B3LYP-D4_atoms_Å": "Ru 0.000 0.000 0.000; F 1.425 -0.847 -1.166; F -1.411 0.929 1.055; F 0.015 1.587 -1.304; O 0.037 -1.490 1.295; O -1.456 -0.998 -1.171; O 1.402 1.036 1.192; H 1.287 0.748 2.132; H -0.733 -2.079 1.189; H -1.060 -1.251 -2.047; H 2.365 0.885 0.978; H -2.276 -0.447 -1.370; O -1.310 3.790 -0.725; H -0.857 4.522 -1.170; H -0.752 2.992 -0.904; O 0.011 -1.413 -3.401; H 0.725 -1.262 -2.744; H -0.211 -0.508 -3.721; O -2.524 -2.757 0.640; H -2.803 -3.646 0.373; H -2.211 -2.313 -0.180; O 4.005 0.655 0.671; H 4.008 -0.306 0.427; H 4.525 0.716 1.487; O 3.604 -1.913 -0.140; H 2.809 -1.560 -0.609; H 3.213 -2.350 0.658; O 0.649 -0.156 3.538; H 1.338 -0.635 4.023; H 0.336 -0.788 2.837; O -3.598 2.972 -1.972; H -2.770 3.325 -1.556; H -3.499 3.153 -2.919; O 5.021 -3.702 -1.675; H 4.525 -3.051 -1.120; H 5.944 -3.413 -1.626; O -0.727 1.246 -3.822; H -0.488 1.412 -2.877; H -1.696 1.280 -3.839; O -3.731 0.270 -1.491; H -3.951 0.166 -0.538; H -3.677 1.245 -1.651; O -3.782 -0.263 1.260; H -3.538 -1.205 1.156; H -2.908 0.197 1.259; O 2.186 -2.960 1.948; H 1.380 -2.417 1.718; H 2.456 -2.645 2.824"}], "run_times": ["a search by a learned potential (OrbMol-v2, with a cheap continuum), with single points and forces by B3LYP-D4 in C-PCM water in PySCF, 6 runs (12 to 15 atoms): 157 to 343 s each on 8 vCPUs (AMD EPYC).", "relaxation of the likeliest forms by B3LYP-D4 in C-PCM water, in PySCF, 9 runs (9 to 15 atoms): 279 to 1,009 s each on 8 vCPUs (AMD EPYC, Intel Xeon).", "a search by a learned potential (OrbMol-v2, with a cheap continuum), with single points by B3LYP-D4 in C-PCM water in PySCF, 3 runs (3 to 15 atoms): 18 to 132 s each on 8 vCPUs (AMD EPYC, Intel Xeon).", "relaxation of the likeliest forms by B3LYP-D4 in C-PCM water, in PySCF (3 atoms): 17 s on 4 vCPUs (AMD EPYC).", "vibrations by B3LYP-D4 in C-PCM water, in PySCF, 4 runs (2 to 12 atoms): 5 to 281 s each on 4 vCPUs (AMD EPYC, Intel Xeon).", "def2-TZVPD single points in PySCF, in four functionals in SMD water, and in ωB97M-V also in C-PCM and a vacuum, 19 runs (2 to 15 atoms): 5 to 374 s each on 4 vCPUs (AMD EPYC, Intel Xeon).", "vibrations by B3LYP-D4 in C-PCM water, in PySCF, 2 runs (12 atoms): 125 to 142 s each on 16 vCPUs (AMD EPYC).", "a search of outer waters by a learned potential (OrbMol-v2, with a cheap continuum), 2 runs (48 atoms): 544 to 636 s each on 32 vCPUs (AMD EPYC, Intel Xeon).", "relaxation with outer waters by B3LYP-D4 in C-PCM water, in PySCF, 3 runs (48 atoms): 804 to 1,217 s each on 16 vCPUs (AMD EPYC).", "vibrations with outer waters by B3LYP-D4 in C-PCM water, in PySCF, 4 runs (48 atoms): 1,710 to 2,396 s each on 32 vCPUs (AMD EPYC, Intel Xeon).", "def2-TZVPD single points in PySCF, in three functionals in SMD water, 2 runs (48 atoms): 1,081 to 1,096 s each on 16 vCPUs (AMD EPYC).", "a search by a learned potential (OrbMol-v2, with a cheap continuum and a closed-shell stand-in for the centre), with single points and forces by B3LYP-D4 in C-PCM water in PySCF, 2 runs (12 atoms): 172 to 204 s each on 8 vCPUs (AMD EPYC).", "a search of outer waters by a learned potential (OrbMol-v2, with a cheap continuum), with a closed-shell stand-in for the centre (48 atoms): 1,143 s on 32 vCPUs (AMD EPYC).", "relaxation by B3LYP-D4 in C-PCM water, in PySCF (2 atoms): 17 s on 4 vCPUs (AMD EPYC)."]}